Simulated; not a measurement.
{"formula": "Na4SrBr6", "space_group": "Cmcm", "property": "orbital make-up of the electronic states", "method": {"name": "r²SCAN+rVV10, with Löwdin's projections of the states", "program": "our DFT code", "known_error": "In our tests on 61 crystals, our DFT code and VASP agreed within 0.05 eV on a centre and 1 point on a share nine times in ten, but another choice of orbitals often changes a share by 10 to 60% of itself, and typically moves a centre by 0.1 eV, or by 0.3 for an early metal's d and 0.7 for a metal's p."}, "notes": ["Our DFT code projects the states on free atoms' orbitals, made orthogonal by Löwdin's method, and our own script averages over energy, so counts and shares are approximate.", "A shell's centre is the mean energy of the middle 80% of its filled states, over all its element's atoms, and its marks are the means around their 10% and 90% points. Its count includes its share of the bonds, so a formally empty shell has one too.", "Energies are from the valence-band top, and states are counted down to −17 eV. A shell may have gaps between its marks, so its centre is a mean and needn't be a level. Weight in a distant band can pull a mark far out, and the centre too.", "The shares of the highest filled and the lowest empty state are means over any states that are degenerate with them. Those within 0.3 eV can differ, since a flatter band nearby can outweigh that state.", "The empty d shell of Sr is projected on for the shares, and not for the counts.", "The d shell of Sr is wide enough to take in part of the neighbours' states, so its weight in the filled states can be too high.", "These states are calculated without spin–orbit coupling, which would split Br 4p.", "The remaining notes are on the crystal's structure and ground state.", "The gap of a halide in r²SCAN+rVV10 is typically 25 to 35% too narrow, by our tests."], "caution": "Some of these results are doubtful; see the notes after them.", "structure": {"cell": {"a": 4.187, "b": 13.692, "c": 21.001}, "sites": [["Na", "8f", 0, 0.0926, 0.1254], ["Na", "8f", 0, 0.3596, 0.0388], ["Sr", "4c", 0, 0.8404, 0.25], ["Br", "4a", 0, 0, 0], ["Br", "4c", 0, 0.1799, 0.25], ["Br", "8f", 0, 0.2699, 0.5889], ["Br", "8f", 0, 0.4485, 0.1637]], "relaxed_in": "r²SCAN+rVV10", "starting_structure": "a calculated one from the Alexandria database"}, "values": {"filled_shells": {"Br 4p": {"electrons_per_atom": 5.8, "centre_eV": -1.1, "lower_mark_eV": -2.1, "upper_mark_eV": -0.4}}, "shares_within_0.3_eV_of_the_valence_band_top_percent": {"Br 4p": 99, "the rest": 1}, "shares_within_0.3_eV_of_the_conduction_band_bottom_percent": {"Sr 4d": 39, "Br 4p": 4, "the rest": 58}, "shares_of_the_highest_filled_state_percent": {"Br 4p": 99}, "shares_of_the_lowest_empty_state_percent": {"Sr 4d": 3, "the rest": 97}}, "ground_state": {"method": "r²SCAN+rVV10", "program": "our DFT code", "energy_above_hull_meV_per_atom": 10, "magnetic_order": "none"}, "notes_on_the_results": {"notes": ["The rest of the states lies in shells that aren't named, such as most elements' outer s, or in no orbital, as between the atoms. At the conduction-band bottom it is so large that the named shells are a poor description. Most metals' empty p shells aren't projected on, so their neighbours' counts and shares take in part of that weight."]}, "run_times": {"this_property": ["Our DFT code, r²SCAN+rVV10 single point with density of states, 2 runs (22 atoms, 108 k-points, 588-point k-mesh for the density of states): 1.9 to 2.0 min each on 16 vCPUs (Intel Xeon).", "Of these, the runs added for the analysis of the shells (methods run: r²SCAN+rVV10) used 32 vCPU-minutes.", "Of these, the runs added for the analysis of the band edges (methods run: r²SCAN+rVV10) used 31 vCPU-minutes.", "A calculation may also rest on runs that weren't added for it."]}}